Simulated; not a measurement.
{"formula": "Y2AgGa2", "space_group": "P4/mbm", "property": "Bader charges", "method": {"name": "r²SCAN, with Bader's analysis of the density", "program": "our DFT code", "known_error": "In our tests on over 100 crystals, our DFT code's and VASP's mean charges of an element differed by 0.01 e in the median, and by about 0.3 e at most, in perchlorates, where our DFT code's match a calculation with all the electrons."}, "notes": ["A Bader charge is not an oxidation state: in a salt it's usually smaller, and in an alloy it also counts how the atoms share the space.", "Our own script averages the atoms' charges, and gives any maximum of the density on a bond between two like atoms of a non-metal or metalloid to those atoms.", "Electrons between the atoms, as in an electride, count as an atom's unless the density has a maximum there."], "structure": {"cell": {"a": 7.051, "c": 4.417}, "sites": [["Y", "4g", 0.1705, 0.6705, 0], ["Ag", "2b", 0, 0, 0.5], ["Ga", "4h", 0.3688, 0.8688, 0.5]], "relaxed_in": "r²SCAN", "starting_structure": "a calculated one from the Alexandria database"}, "values": {"mean_charges_e": {"Y": 1.56, "Ag": -0.94, "Ga": -1.09}, "mean_basin_volumes_Å3": {"Y": 17.1, "Ag": 27.3, "Ga": 24.1}}, "ground_state": {"method": "r²SCAN", "program": "our DFT code", "energy_above_hull_meV_per_atom": 44, "magnetic_order": "none"}, "notes_on_the_results": {"notes": ["The remaining notes are on the crystal's structure and ground state.", "Another structure of this formula, one from Alexandria in space group C2/m, lies 20 meV per atom below the crystal."]}, "run_times": {"this_property": ["Our DFT code, r²SCAN single point with Bader charges (10 atoms, 400 k-points): 19 s on 4 vCPUs (AMD EPYC)."]}}